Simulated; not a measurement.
{"formula": "Al2O3", "space_group": "C2/m", "property": "point defect", "of": {"defect": "Al vacancy", "site": ["Al", "4i", 0.0904, 0, 0.2957]}, "method": {"name": "r²SCAN supercell at one k-point, searched from several starting structures in PBEsol, corrected for its size, and set against HSE06's band edges, with the energies of the states that are stable or nearly so from a larger supercell of 190 atoms", "program": "VASP 6.6.1, with our DFT code for the band edges and the permittivity, and pydefect 0.10.1 for the correction", "known_error": "This sort of defect wasn't checked systematically, but donors' levels deeper than 0.1 eV were 0.4 eV from measured ones on average, and anion vacancies' 0.6 eV, and localised holes were up to 0.8 eV too deep; formation energies were 0.5 eV off for Schottky and Frenkel pairs, nearly all in halides, and a like calculation of neutral oxygen vacancies was 0.8 eV off; those tests had no larger supercell."}, "notes": ["At a charge of −1 or above, the vacancy's holes can bond the anions around it in many ways. So further starting structures brought those anions together, or moved one towards the empty site. The most promising new structures, if any, were also relaxed in r²SCAN, and count where it finds them clearly lower. A still lower one isn't ruled out.", "The remaining notes are on the crystal's structure and ground state.", "A real form can lie above another if it is made at high pressure or temperature. DFT can also misrank two forms, as r²SCAN puts rutile above anatase, and hcp Co above bcc.", "The gap in r²SCAN is typically 20 to 30% too narrow, by our tests."], "caution": "Some of these results are doubtful; see the notes after them.", "values": {"host_band_gap_eV": 6.56, "stable_charges": null, "transition_levels": [{"charges": "-1/-2", "above_valence_band_eV": null, "below_conduction_band_eV": null}, {"charges": "-2/-3", "above_valence_band_eV": 2.81, "below_conduction_band_eV": 3.75, "kind": "hole localised at the defect"}], "formation_energy_with_fermi_level_at_valence_band_top_eV": {"+3": 4.24, "+1": 5.39, "-1": null, "-2": 8.88, "-3": 11.7}, "formation_energy_with_fermi_level_in_mid_gap_eV": 1.85, "growth_for_these_energies": {"favours_the_defect": "most", "chemical_potentials_from_elements_at_0_K_eV": {"Al": -6.57}, "in_equilibrium_with": ["O₂ gas at 1000 K and 1 bar"]}, "opposite_growth": {"chemical_potentials_from_elements_at_0_K_eV": {"Al": 0.0}, "in_equilibrium_with": ["elemental Al"], "adds_to_formation_energy_eV": 6.57}, "unpaired_electrons": {"-2": 1, "-3": 0}, "capture_of_a_carrier": {"charge_before": -2, "captures": "electron", "zero_phonon_line_eV": 3.75, "relaxation_energy_eV": 1.35, "mean_phonon_energy_meV": 77, "huang_rhys_factor": 17.4, "classical_barrier_to_nonradiative_capture_eV": 1.07, "emission_peak_if_radiative_eV": 2.4, "emission_width_at_300_K_eV": 0.8}}, "structure": {"cell": {"a": 11.809, "b": 2.91, "c": 5.62, "beta": 104.05}, "sites": [["Al", "4i", 0.0904, 0, 0.2957], ["Al", "4i", 0.342, 0, 0.1828], ["O", "4i", 0.1606, 0, 0.6089], ["O", "4i", 0.1735, 0, 0.067], ["O", "4i", 0.4952, 0, 0.7573]], "relaxed_in": "r²SCAN", "starting_structure": "a measured one from the Crystallography Open Database"}, "ground_state": {"method": "r²SCAN", "program": "our DFT code", "energy_above_hull_meV_per_atom": 21, "magnetic_order": "none"}, "notes_on_the_results": {"notes": ["Charges from +3 to −3 were calculated, in a supercell of 100 atoms whose images lie 10.2 Å apart. There, at one mean-value k-point, away from Γ, VASP relaxed 98 defect structures with PBEsol, and then, with r²SCAN, the best at each charge that the defect held. A relaxation stops, often at its first step in the second functional, once it is predicted to gain under 4 meV more in the first or 8 meV in the second, and that gain is counted. One that runs out of steps may have up to 50 meV left. The size correction (after Kumagai and Oba) uses a static permittivity of 8.0 to 8.5 by axis. Each of two sites of Al had its own search through the charges. The numbers here are for the site Al1, on which the defect costs least in r²SCAN, to within 0.1 eV, in mid-gap.", "Aligned by the mean electrostatic potential, HSE06's valence-band top lies 0.91 eV below r²SCAN's, and its conduction-band bottom 0.09 eV above r²SCAN's, whose gap is 5.56 eV with the supercell's settings. Unless it is said below, a deep level stays put while those edges move, so its depth changes by that edge's shift.", "With r²SCAN, VASP also relaxed the states that are stable or nearly so in a larger supercell, of 190 atoms whose images lie 12.9 Å apart, and corrected them likewise. That changed their energies by −0.07 eV at +3, +0.02 eV at +1, +0.02 eV at 0, +0.23 eV at −2 with the hole trapped and +0.20 eV at −3. The results include those changes, while the structures, the relaxation that follows a capture and any other state's energy are the first cell's. Counting from the valence-band top, the first cell alone gave (+3/+1) unsettled at 0.53 eV; (+1/0) at 0.81 eV; (0/−2) unsettled at 1.23 eV; (−2/−3) at 2.85 eV. Not all of that is settled. A still larger cell might move the formation energy by up to as much again, either way.", "The level (−1/−2) isn't given: a further hole may well be held like the one before it, but this method can't show how deeply. At the level (−2/−3) the hole is localised on a pair of O that were 2.65 Å apart. Its energy is taken from the orbital that it empties, in the distorted cell with that orbital filled, since r²SCAN would spread it out, and moves with the valence-band top from r²SCAN to HSE06.", "At a charge of −3, one Al atom nearby moves 1.7 Å, to lie between two empty sites, and then has 6 O at 1.86 to 1.93 Å. At a charge of 0, with one unpaired electron and 79% of the atoms' spin on three O, its 4 nearest O (at first 1.75 to 1.80 Å away) move about 0.1 Å outwards. At a charge of +1, one O atom nearby moves 2.3 Å, into the empty site, and then has 3 O at 1.59 to 1.82 Å. At a charge of +3, one O atom nearby moves 1.7 Å, into the empty site, and then has 2 O at 1.34 to 1.51 Å, while one other O atom moves 1.5 Å towards the site, and 4 atoms have between them formed 3 O–O bonds of 1.34 to 1.51 Å. At a charge of −2 the defect has the localised hole. It is shared by two O, which close from 2.65 to 2.36 Å and hold 48% and 45% of its orbital.", "At a charge of −2 the defect can capture an electron from the conduction-band bottom, which frees 3.75 eV. The atoms then move, by 1.5 amu^½ Å in mass-weighted distance, and give 1.35 eV to phonons, so the emission peaks at 2.40 eV. Of that relaxation, 0.38 eV is the correction for the cell's size, mostly for the ions' polarisation beyond it. The motion and its forces are only those within the cell. By the forces that set off that motion, the phonons' mean energy is 77 meV, and so the Huang–Rhys factor is 17. That makes the band 0.76 eV wide at half its height in the cold, and 0.80 eV at 300 K. The two states' parabolas cross 1.1 eV up, which is the classical barrier to capture without light. Any error in HSE06's gap passes into these energies. Stiff modes rule the phonons' mean energy, so the Huang–Rhys factor is a lower bound. In our tests in GaN, this method's emission peaks were 0.15 to 0.9 eV too low.", "The levels on the other site are only for information, and are from r²SCAN's energies in the first supercell, counted from HSE06's valence-band top. On Al2 it costs 1.47 eV more in mid-gap, and has (+2/+1) at 0.80 eV; (+1/−2) unsettled at 1.23 eV; (−2/−3) at 3.19 eV. So a lower state on another site may have been missed.", "These further numbers aren't settled. States at a charge of +2 and −1 aren't counted, since this method can't put a further, loosely held hole on the same footing as the trapped first one. If they are counted, then by r²SCAN's own states, at +3, +2, +1, 0, −1, −2 and −3, without the trapped one, (+3/+2) lies 0.19 eV inside the valence band, (+2/0) lies 1.07 eV above the valence-band top, the metastable (−1/−2) lies 1.46 eV above the valence-band top and (0/−2) lies 1.52 eV above the valence-band top.", "By this method a hole also traps itself in the perfect crystal, by 0.68 eV, so no more than the rest of its depth binds it to the defect. Whether a charge more positive than −1 is stable isn't known, since that turns on an energy that this method can't give.", "These numbers aren't settled, and are only for information. The charges that came out stable are +3, +1, 0, −2 and −3. With the Fermi level at the valence-band top, the formation energy came out at 6.20 eV at a charge of 0 and 8.63 eV or less at −1. A bound isn't a run's energy, but that of the next charge with a weakly bound carrier added. Counted from the valence-band top, the runs put the level (+3/+1) at 0.57 eV, the level (+1/0) at 0.81 eV and the level (0/−2) at 1.34 eV.", "O₂ is taken as no richer than at 1000 K and 1 bar, and all else is at 0 K. With the Fermi level less than 2.66 eV below the conduction-band bottom its energy is below zero, so it would form until it had pushed the Fermi level back.", "The size correction reaches 2.6 eV in the first supercell, so the energy at a charge of −3 is less sure. At a charge of +1 it has in effect become O on Al's site beside a vacancy of O. No barrier to that change was calculated, so a plain vacancy may persist, with other levels. Only the nearest neighbours are listed, so longer bonds may be left out. An element's sites are numbered in the order in which the structure lists them. HSE06 often makes so wide a gap too narrow, by a few tenths of an eV or, in the widest, by over 2 eV, so levels may lie further from one edge or both than is given, and one just inside the true gap may be missed. The edges' error also passes into the formation energies of charged states, and of those with a shallow or localised carrier.", "The remaining notes are on the crystal's structure and ground state.", "The crystal lies 21 meV per atom above another structure of this formula, a measured one (COD 2300448) in space group R-3c."]}, "run_times": {"this_property": ["Our DFT code, r²SCAN single point (10 atoms, 96 k-points): 4 s on 4 vCPUs (AMD EPYC 9R45).", "Our DFT code, HSE06 single point with band energies (10 atoms, 80 k-points, bands at 3 k-points): 26 s on 16 vCPUs (AMD EPYC).", "Our DFT code, r²SCAN single point with band energies (10 atoms, 200 k-points, bands at 4 k-points): 7 s on 4 vCPUs (AMD EPYC).", "Our DFT code, r²SCAN DFPT Γ-point phonons, permittivity and Born charges with their ground state (10 atoms, 96 k-points, further k-points of its own for the field's response): 26 s on 4 vCPUs (Intel Xeon 6975P-C).", "pydefect, finite-size charge corrections, 126 runs: 2 to 5 s each on 4 vCPUs, summing to 5.0 min.", "Its runs, timed or not, include those on the perfect crystal, and any on an element, but not those behind its hull of competing phases."]}}